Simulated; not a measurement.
{"formula": "Mg2CdZn2Te5", "space_group": "I-4m2", "property": "point defect", "of": {"defect": "Nd on Cd's site"}, "method": {"name": "HSE06 supercell at one k-point, with the atoms held where r²SCAN+rVV10 left them after a search in PBEsol, and corrected for its size, with the 4f electrons of Nd held in the core, as many as Nd³⁺ has", "program": "VASP 6.6.1, with our DFT code for the band gap and the permittivities, and pydefect 0.10.1 for the correction", "known_error": "This sort of defect wasn't checked systematically, but donors' levels deeper than 0.1 eV were 0.3 eV from measured ones on average, and anion vacancies' 0.5 eV; any level at which the 4f shell of Nd gains or loses an electron is missing, and so is any charge that needs one."}, "notes": ["Charges from +1 to −3 were calculated, in a supercell of 50 atoms whose images lie 9.9 Å apart. There, at one mean-value k-point, away from Γ, VASP relaxed 16 defect structures with PBEsol, and then, with r²SCAN+rVV10, the best at each charge that the defect held. A relaxation stops, often at its first step in the second functional, once it is predicted to gain under 4 meV more in the first or 8 meV in the second, and that gain is counted. One that runs out of steps may have up to 50 meV left. The size correction (after Kumagai and Oba) uses a static permittivity of 8.8 to 9.2 by axis.", "The 4f electrons of Nd are held in the core, so any band edge, level or trapping that they would bring is left out.", "The remaining notes are on the crystal's structure and ground state.", "The gap in r²SCAN+rVV10 is typically 20 to 30% too narrow, by our tests.", "With spin–orbit coupling a gap in r²SCAN+rVV10 is usually too narrow, so it needn't be nearer the real one than the gap without."], "caution": "Some of these results are doubtful; see the notes after them.", "values": {"host_band_gap_eV": 2.33, "stable_charges": [1, 0, -1], "transition_levels": [{"charges": "+1/0", "above_valence_band_eV": 2.2, "below_conduction_band_eV": 0.13}, {"charges": "0/-1", "above_valence_band_eV": 2.29, "below_conduction_band_eV": 0.03}]}, "structure": {"cell": {"a": 4.446, "c": 31.845}, "sites": [["Mg", "4e", 0, 0, 0.1979], ["Cd", "2a", 0, 0, 0], ["Zn", "4e", 0, 0, 0.4005], ["Te", "2c", 0, 0.5, 0.25], ["Te", "4f", 0, 0.5, 0.0538], ["Te", "4f", 0, 0.5, 0.6456]], "relaxed_in": "r²SCAN+rVV10", "starting_structure": "a calculated one, made by putting other elements into a structure from the Materials Project or the Crystallography Open Database and relaxing it with the learned potential PET-OMat"}, "ground_state": {"method": "r²SCAN+rVV10", "program": "our DFT code", "energy_above_hull_meV_per_atom": 15, "magnetic_order": "none"}, "notes_on_the_results": {"notes": ["VASP then ran HSE06 on five of the defect's structures and on the perfect cell, with the atoms held. Those are the states that were stable in r²SCAN or might become so, and the hybrid hasn't tested any other charge. The valence-band top is the perfect cell's highest level, moved by r²SCAN's step from its k-point to the true top, and the gap of 2.3 eV is HSE06's by our DFT code. These values leave out spin–orbit coupling, which narrows the ground state's gap by 0.26 eV.", "As the Fermi level rises through the gap, the defect's charge goes from +1 to 0, then −1. (+1/0) lies 2.20 eV above the valence-band top and 0.13 eV below the conduction-band bottom. (0/−1) lies 2.29 eV above the valence-band top and 0.03 eV below the conduction-band bottom.", "Counting from the valence-band top, the study from r²SCAN+rVV10's energies, in the same gap, has (+1/0) at 2.03 eV; (0/−1) at 2.21 eV.", "At a charge of +1, it has 4 Te at 3.00 Å, where Cd had 4 Te at 2.81 Å. At a charge of 0, with one unpaired electron and 52% of the atoms' spin on one Nd, it has 2 Zn at 2.93 to 3.23 Å, 6 Te at 3.07 to 3.34 Å and 1 Cd at 3.29 Å, where Cd had 4 Te at 2.81 Å, and lies 2.3 Å off the site. At a charge of −1, it has 1 Zn at 2.95 Å, 4 Te at 3.01 to 3.22 Å and 1 Cd at 3.72 Å, where Cd had 4 Te at 2.81 Å, and lies 0.3 Å off the site, and one Zn atom has moved 1.7 Å towards the defect's site.", "At a charge of 0 it has moved so far that it is really an interstitial beside a vacancy. Only the nearest neighbours are listed, so longer bonds may be left out.", "The charge 0 is stable by only 0.04 eV, which is within this method's error, so it may not be stable at all. The level (0/−1) lies so near the conduction-band bottom that the charge −1 may not be stable."]}, "run_times": {"this_property": ["Our DFT code, r²SCAN single point, 2 runs (10 atoms): 8 s (25 k-points) and 16 s (144 k-points) on 4 vCPUs (AMD EPYC).", "Our DFT code, r²SCAN single point with band energies, 5 runs (10 atoms): from 8 s (25 k-points, bands at 6 k-points) to 22 s (25 k-points, bands at 49 k-points) on 4 vCPUs (AMD EPYC), summing to 61 s.", "Our DFT code, HSE06 single point with band energies (10 atoms, 25 k-points, bands at 1 k-point): 42 s on 16 vCPUs (AMD EPYC).", "Our DFT code, r²SCAN DFPT Γ-point phonons, permittivity and Born charges with their ground state (10 atoms, 49 k-points, 200-point k-mesh for the density and further k-points of its own for the field's response): 72 s on 16 vCPUs (AMD EPYC).", "pydefect, finite-size charge corrections, 26 runs: 2 to 4 s each on 4 vCPUs (AMD EPYC), summing to 57 s.", "Its runs, timed or not, include those on the perfect crystal, and the semilocal search for the defect's structures."]}}